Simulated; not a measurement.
{"fragment": "MoOCl4", "formula": "MoOCl4", "covered_by": "Al*, 16 in the cell, or 14.3 a nm²", "face": "Mo(110)", "about": "Part of a network of reactions for the thermal atomic layer deposition of Mo on itself. The slab was cut from the crystal at rev-vdW-DF2's lattice (a = 3.149 Å), and is 6.7 Å thick, with its lowest 50% of atoms held. In rev-vdW-DF2's tests of this slab with Cl, CO and an adatom, a finer k-mesh than the energies' moved an energy of adsorption by up to 0.03 eV (1.5%), a wider cell (where the site was the same) by 0.02 eV (0.8%), and more held layers by 0.02 eV (0.9%), where the percentages are of those energies' mean size. ", "method": "Plane-wave PAW DFT in our DFT code. rev-vdW-DF2 made the structures and vibrations, from starts that learned potentials proposed, and r²SCAN+rVV10, optB88-vdW and RPBE are single points on those structures. optB88-vdW is close kin to rev-vdW-DF2, so their agreement shows little. RPBE has no dispersion, so it binds large fragments too weakly, to the slab and to each other. A star marks what is adsorbed. Energies are electronic, with no zero-point energy unless they say so. PET-MAD ran with D3 dispersion. The slab is Mo64, with its lowest 32 atoms held, in a cell of 1.12 nm² by 27.5 Å, with a dipole correction. Its k-mesh is 2×2 shifted for structures and 3×3 for energies, which are extrapolated from a Gaussian smearing of 0.2 eV. Each energy had a search for lower electronic states. rev-vdW-DF2's also tested for a magnet, and the other methods have spin only where it found one. In a bond or a structure the slab's atoms are marked (s) and the layer's (l), and z is from the slab's highest atom under the layer alone. Atoms count as bonded within 1.22 times the sum of their covalent radii plus 0.1 Å, and hollows of different stacking aren't told apart. Wavenumbers are with the slab held still, so by the reduced mass the stretch of a bond to one of its atoms is too low, by up to about half where that atom is much the lighter. The layer is held still too, so the stretch of a heavy atom's bond to one of its light atoms can be several times too low. The layer serves as the surface. Its atoms stay near their places in the lowest arrangement found in which all touch the slab, and none of the slab's moves by over about 1.8 Å. Each energy is taken against that layer alone. Whatever the equation names is added to the whole layer. Whether such a layer would form, or last at a process's temperature, isn't tested here.", "the_layer_alone_in_rev-vdW-DF2": {"copies_by_their_bonds": {"Al to 3 Mo": 16}, "contacts_of_bonding_length_between_copies": {"Al–Al": 48}}, "known_errors": ["Against 9 binding energies of H, O and small molecules on Ru, Rh and Ir, derived from measurements, the mean absolute error was 0.33 eV (29% of the mean size) in rev-vdW-DF2, 0.49 (43%) in r²SCAN+rVV10, 0.33 (29%) in optB88-vdW and 0.29 (25%) in RPBE. In rev-vdW-DF2, all of them were too strong. RPBE's error is mostly that of NH₃ and two alkanes, which it binds too weakly or not at all. In rev-vdW-DF2, 7 differences between them of over 0.2 eV (0.61 on average) were 25% off, and 100% had the right sign. So rev-vdW-DF2 missed our pass mark (0.2 eV and 25%, with differences under 50% off and 85% right in sign). Trends between faces are barely tested. No measured case had a halogen, a precursor or a large ligand, or was on Mo or a compound.", "In all 26 whole reactions that were checked against tabulated enthalpies (of metal halides, carbonyls and RuO₄), all four methods put the way from the gaseous precursor to the film too far uphill, by a mean 1.6 to 1.9 eV a molecule (47% to 57% of the mean size). Their spread doesn't show this error, and how it's shared among the steps is unknown.", "That check is of clean faces. Among spectators only two values were checked, water's binding among O on Ru and CO's barrier to burning among O on Rh (with 0.44 of a layer, against the measured 0.5), and the mean absolute error was 0.18 eV (20% of the mean size) in rev-vdW-DF2, 0.33 (37%) in r²SCAN+rVV10, 0.18 (21%) in optB88-vdW and 0.27 (30%) in RPBE. These are too few for a pass.", "A lower arrangement may exist. A fragment that is no step's reactant has seldom had such a start.", "Of 161 random states and tops on covered faces, a search twice as long from another seed found one lower by over 0.1 eV for 29 (18%), by 1.12 eV at most, and only a higher one for 25. It found one for 1 of the 2 that had none.", "In 14 random cases with no spin in the narrower cells, VASP's r²SCAN+rVV10 gave the saddles' heights over their two ends within 0.008 eV of this program's on average (1.0% of their mean size), and 0.04 eV at worst."], "search": "The learned potential PET-MAD relaxed 112 starts, and then 96 changes to the lowest. The starts brought the free molecule down onto the layer, and as that could bond its centre to the surface, 72 more were docked. Another learned potential relaxed the lowest again, with more starts. DFT relaxed 5 of the proposed structures.", "reaction": "MoOCl4(g) → MoOCl4*", "its_energy_eV": {"covered": {"rev-vdW-DF2": -4.16, "r²SCAN+rVV10": -5.02, "optB88-vdW": -4.3, "RPBE": -2.54, "range": "2.48 eV, 62% of their mean size (0.86 eV without RPBE)", "signs": "agree"}, "clean": {"rev-vdW-DF2": -6.07, "r²SCAN+rVV10": -6.79, "optB88-vdW": -5.98, "RPBE": -3.88}}, "rise_from_the_clean_face_eV": {"rev-vdW-DF2": 1.91, "r²SCAN+rVV10": 1.77, "optB88-vdW": 1.69, "RPBE": 1.34, "range": "0.57 eV, 34% of their mean size (0.22 eV without RPBE)", "signs": "agree"}, "in_rev-vdW-DF2": {"bonded": "Mo to 1 Al; Cl to 1 Al (×3); O to 2 Al", "bonded_on_the_clean_face": "Mo to 4 Mo; Cl to 3 Mo (×2); Cl to 2 Mo; O to 3 Mo", "bonds_to_the_slab_Å": {"Mo1–Al(l)": [2.6], "Cl2–Al(l)": [2.32], "Cl3–Al(l)": [2.33], "Cl5–Al(l)": [2.36], "O6–Al(l)": [1.88, 1.95]}, "own_bonds_Å": {"Mo1–Cl2": 2.57, "Mo1–Cl3": 2.52, "Mo1–Cl4": 2.33, "Mo1–Cl5": 2.44, "Mo1–O6": 1.99}, "bader_charge_e": -3.05, "bader_charges_e": {"Mo1": 1.13, "Cl2": -0.72, "Cl3": -0.73, "Cl4": -0.5, "Cl5": -0.72, "O6": -1.5}, "work_function_eV": {"the_layer_alone": 4.59, "with_it": 5.27}, "moment_of_the_cell_μB": 1.69, "structure_Å": "Mo1 0.00 0.00 4.51; Cl2 -2.51 -0.55 4.48; Cl3 0.57 -2.45 4.44; Cl4 -0.34 -0.32 6.79; Cl5 -0.66 2.35 4.50; O6 1.64 0.54 3.53; Al(l) -0.44 -0.46 1.99; Al(l) -3.10 -0.73 2.24; Al(l) 0.60 -3.04 2.18; Al(l) -1.12 2.12 2.20; Al(l) 1.72 2.02 2.26; Al(l) 2.39 -0.56 2.20"}, "doubts": ["Some of these results are doubtful; see the notes after them."], "notes_on_the_results": {"doubts": ["On PET-MAD 27 of 112 starts of MoOCl4* broke up, so it may split as it lands. Its state is only the lowest that stayed whole.", "In rev-vdW-DF2 2 of 4 starts of MoOCl4* on the clean face didn't stay as they were. The lowest of those became MoOCl2* + 2 Cl*, 1.17 eV below the given state, which may be short-lived.", "On PET-MAD 63 of 64 starts of MoOCl4* on the clean face broke up, so it may split as it lands. Its state is only the lowest that stayed whole."]}, "run_times": ["a search for a fragment's layers with the learned potential PET-MAD (82 atoms): 610 s on 16 vCPUs (AMD EPYC).", "anneals by molecular dynamics, and relaxations with a learned potential, and not DFT (80 atoms): 119 s on one shared H100.", "relaxations with a learned potential, and not DFT, 2 runs (80 to 86 atoms): 1 to 26 s each on one shared H100.", "rev-vdW-DF2 relaxation of a slab in our DFT code, 8 runs (80 to 86 atoms): 33 to 939 s each on 16 vCPUs (AMD EPYC, Intel Xeon).", "rev-vdW-DF2 single point on a slab in our DFT code, with a search for lower electronic states, 5 runs (80 to 86 atoms): 63 to 734 s each on 16 vCPUs (AMD EPYC, Intel Xeon).", "a search for a fragment's poses with the learned potential PET-MAD (86 atoms): 2,286 s on 16 vCPUs (Intel Xeon).", "r²SCAN+rVV10 single point on a slab in our DFT code, with a search for lower electronic states, 2 runs (80 to 86 atoms): 371 to 421 s each on 16 vCPUs (AMD EPYC, Intel Xeon).", "optB88-vdW single point on a slab in our DFT code, with a search for lower electronic states, 2 runs (80 to 86 atoms): 86 to 342 s each on 16 vCPUs (AMD EPYC).", "RPBE single point on a slab in our DFT code, with a search for lower electronic states, 2 runs (80 to 86 atoms): 42 to 510 s each on 16 vCPUs (AMD EPYC, Intel Xeon).", "rev-vdW-DF2 force constants of an adsorbate by finite differences in our DFT code (86 atoms): 903 s on 16 vCPUs (AMD EPYC)."]}